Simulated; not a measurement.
{"formula": "P2Te2O9", "space_group": "Cc", "property": "point defect", "of": {"defect": "Mn on Te's site", "site": ["Te", "4a", 0.0252, 0.4697, 0.0574]}, "method": {"name": "HSE06 supercell at one k-point, with the atoms held where r²SCAN left them after a search in PBEsol, and corrected for its size", "program": "VASP 6.6.1, with our DFT code for the band gap and the permittivities, and pydefect 0.10.1 for the correction", "known_error": "Twelve levels of V to Ni in five semiconductors, none an oxide or halide, lay 0.2 eV too near the valence band on average and up to 0.75."}, "notes": ["Only the nearest neighbours are listed, so longer bonds may be left out.", "The remaining notes are on the crystal's structure and ground state.", "The gap in r²SCAN is typically 20 to 30% too narrow, by our tests.", "With spin–orbit coupling a gap in r²SCAN is usually too narrow, so it needn't be nearer the real one than the gap without."], "caution": "Some of these results are doubtful; see the notes after them.", "values": {"host_band_gap_eV": 5.07, "stable_charges": [1, 0, -1, -2, -3], "transition_levels": [{"charges": "+1/0", "above_valence_band_eV": 0.57, "below_conduction_band_eV": 4.5}, {"charges": "0/-1", "above_valence_band_eV": 1.18, "below_conduction_band_eV": 3.89}, {"charges": "-1/-2", "above_valence_band_eV": 2.84, "below_conduction_band_eV": 2.23}, {"charges": "-2/-3", "above_valence_band_eV": 4.72, "below_conduction_band_eV": 0.35}]}, "structure": {"cell": {"a": 5.373, "b": 13.675, "c": 9.606, "beta": 103.4}, "sites": [["P", "4a", 0, 0.0971, 0], ["P", "4a", 0.0588, 0.1832, 0.5913], ["Te", "4a", 0.0252, 0.4697, 0.0574], ["Te", "4a", 0.256, 0.2104, 0.2947], ["O", "4a", 0.0051, 0.2039, 0.9519], ["O", "4a", 0.0103, 0.1909, 0.4268], ["O", "4a", 0.0411, 0.2831, 0.6618], ["O", "4a", 0.0736, 0.0934, 0.1651], ["O", "4a", 0.1932, 0.0352, 0.9415], ["O", "4a", 0.2297, 0.4455, 0.4416], ["O", "4a", 0.3296, 0.1407, 0.6469], ["O", "4a", 0.3566, 0.3842, 0.1314], ["O", "4a", 0.4754, 0.1082, 0.3872]], "relaxed_in": "r²SCAN", "starting_structure": "a measured one from the Crystallography Open Database"}, "ground_state": {"method": "r²SCAN", "program": "our DFT code", "energy_above_hull_meV_per_atom": 0, "magnetic_order": "none"}, "notes_on_the_results": {"notes": ["Charges from +3 to −3 were calculated, in a supercell of 78 atoms whose images lie 10.6 Å apart. There, at one mean-value k-point, away from Γ, VASP relaxed 39 defect structures with PBEsol, and then, with r²SCAN, the best at each charge that the defect held. A relaxation stops, often at its first step in the second functional, once it is predicted to gain under 4 meV more in the first or 8 meV in the second, and that gain is counted. One that runs out of steps may have up to 50 meV left. The size correction (after Kumagai and Oba) uses a static permittivity of 12.9 to 19.0 by axis. Of two sites it is on the one that is lowest at a charge of +3, by 0.10 eV in PBEsol. Its other charges were started only there, and on another site its levels may differ.", "VASP then ran HSE06 on six of the defect's structures and on the perfect cell, with the atoms held. Those are the states that were stable in r²SCAN or might become so, with any other spin that lay lowest in PBEsol but that neither of the two could hold, and the hybrid hasn't tested any other charge. The valence-band top is the perfect cell's highest level, moved by r²SCAN's step from its k-point to the true top, and the gap of 5.1 eV is HSE06's by our DFT code. These values leave out spin–orbit coupling, which narrows the ground state's gap by 0.14 eV.", "As the Fermi level rises through the gap, the defect's charge goes from +1 to 0, then −1, then −2, then −3. (+1/0) lies 0.57 eV above the valence-band top and 4.50 eV below the conduction-band bottom. (0/−1) lies 1.18 eV above the valence-band top and 3.89 eV below the conduction-band bottom. (−1/−2) lies 2.84 eV above the valence-band top and 2.23 eV below the conduction-band bottom. (−2/−3) lies 4.72 eV above the valence-band top and 0.35 eV below the conduction-band bottom.", "Counting from the valence-band top, the study from r²SCAN's energies, in the same gap, has (+3/0) unsettled at 0.38 eV; (0/−1) at 1.77 eV; (−1/−2) at 3.16 eV; (−2/−3) at 4.61 eV. Not all of that study's levels are settled.", "At a charge of +1, with two unpaired electrons and 75% of the atoms' spin on one Mn, it has 5 O at 1.75 to 1.89 Å, where Te had 5 O at 1.92 to 2.13 Å, and lies 0.4 Å off the site. At a charge of 0, with three unpaired electrons and 96% of the atoms' spin on one Mn, it has 5 O at 1.75 to 1.88 Å, where Te had 5 O at 1.92 to 2.13 Å, and lies 0.4 Å off the site. At a charge of −1, with four unpaired electrons and 96% of the atoms' spin on one Mn, it has 5 O at 1.92 to 1.96 Å, where Te had 5 O at 1.92 to 2.13 Å. At a charge of −2, with five unpaired electrons and 97% of the atoms' spin on one Mn, it has 5 O at 2.01 to 2.14 Å, where Te had 5 O at 1.92 to 2.13 Å. At a charge of −3, with four unpaired electrons and 84% of the atoms' spin on one Mn, it has 5 O at 2.01 to 2.14 Å, where Te had 5 O at 1.92 to 2.13 Å.", "At a charge of −3 at least one starting structure didn't settle, or rearranged the whole cell, and is left out. Where Mn has a partly filled d or f shell, its levels are less sure, since its structures and spins come from semilocal functionals, and a hybrid too can misplace such a shell.", "In the study in r²SCAN, the last hole at a charge of +1 is bound hardly more deeply, if at all, than one that traps itself in the perfect crystal, which gains 0.86 eV with its self-interaction avoided. So it may belong or pass to the host, and that charge may not be stable. In the study in r²SCAN, the last electron at a charge of −3 is bound hardly more deeply, if at all, than one that traps itself in the perfect crystal, which gains 1.18 eV with its self-interaction avoided. So it may belong or pass to the host, and that charge may not be stable. HSE06 often makes so wide a gap too narrow, by a few tenths of an eV or, in the widest, by over 2 eV, so levels may lie further from one edge or both than is given, and one just inside the true gap may be missed."]}, "run_times": {"this_property": ["Our DFT code, r²SCAN single point (26 atoms, 30 k-points): 17 s on 4 vCPUs (AMD EPYC).", "Our DFT code, HSE06 single point with band energies (26 atoms, 20 k-points, bands at 2 k-points): 90 s on 16 vCPUs (AMD EPYC).", "Our DFT code, r²SCAN single point with band energies (26 atoms, 75 k-points, bands at 4 k-points): 15 s on 16 vCPUs (AMD EPYC).", "Our DFT code, r²SCAN DFPT Γ-point phonons, permittivity and Born charges with their ground state (26 atoms, 30 k-points, further k-points of its own for the field's response): 74 s on 16 vCPUs (AMD EPYC).", "pydefect, finite-size charge corrections, 43 runs: 2 to 3 s each on 4 vCPUs, summing to 94 s.", "Its runs, timed or not, include those on the perfect crystal, and the semilocal search for the defect's structures."]}}